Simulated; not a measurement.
{"formula": "Ti1.5V2.5O7", "space_group": "P1", "property": "random alloy", "of": {"alloy": "(Ti1-xVx)4O7", "x": 0.625}, "method": {"name": "r²SCAN+U (U = 1.4 eV on Ti and 1 eV on V) on a special quasirandom cell of 44 atoms, at 0 K and without the entropy of mixing; the gap is HSE06's without spin–orbit coupling, from that cell's highest filled level to its lowest empty one", "program": "The DFT code, and icet 4.0 for the arrangement", "known_error": "In our tests on seven magnetic oxides of Ti or V, HSE06's gap was 0.9 to 2.2 eV wider than the measured one."}, "notes": ["The gap is that of one small arrangement, whose outermost levels may lie on a few atoms, so it can differ in a larger cell.", "HSE06 can hold up the moments of an open d shell, and open a false gap in a compound that is really a metal, or make a real gap far too wide.", "r²SCAN+U can choose the wrong magnetic order for an end member, or give one to a crystal that really has none.", "In so small a cell the nearest of the shared sites are filled in an ordered way, and not at random.", "Ti could take 8 kinds of site, and which it prefers wasn't sought.", "The formation energy is relative to Ti's fitted energy, V's fitted energy and O₂'s fitted energy.", "The TiO₂ on the hull lies 8 meV per atom below its usual form, which is in space group P4_2/mnm (COD 9001681)."], "caution": "Some of these results are doubtful; see the notes after them.", "structure": {"cell": {"a": 5.625, "b": 6.858, "c": 7.006, "alpha": 64.48, "beta": 71.16, "gamma": 75.71}, "sites": [[{"Ti": 0.375, "V": 0.625}, "1a", 0, 0, 0], [{"Ti": 0.375, "V": 0.625}, "1a", -0.0167, 1.003, 0.5051], [{"Ti": 0.375, "V": 0.625}, "1a", 0.0776, 0.5315, 0.3354], [{"Ti": 0.375, "V": 0.625}, "1a", 0.08, 0.5351, 0.8309], [{"Ti": 0.375, "V": 0.625}, "1a", 0.461, 0.7217, 0.3512], [{"Ti": 0.375, "V": 0.625}, "1a", 0.4602, 0.7184, 0.849], [{"Ti": 0.375, "V": 0.625}, "1a", 0.5464, 0.2529, 0.6834], [{"Ti": 0.375, "V": 0.625}, "1a", 0.5492, 0.2553, 0.1812], ["O", "1a", 0.0644, 0.6829, 0.0274], ["O", "1a", 0.0952, 0.8556, 0.2955], ["O", "1a", 0.1857, 0.2416, 0.3282], ["O", "1a", 0.245, 0.4545, 0.5732], ["O", "1a", 0.287, 0.8001, 0.6123], ["O", "1a", 0.3546, 0.0165, 0.8515], ["O", "1a", 0.4436, 0.4005, 0.8934], ["O", "1a", 0.4721, 0.5743, 0.1593], ["O", "1a", 0.6292, 0.9646, 0.1781], ["O", "1a", 0.6683, 0.1572, 0.4373], ["O", "1a", 0.7338, 0.5198, 0.4654], ["O", "1a", 0.7913, 0.7341, 0.725], ["O", "1a", 0.8778, 0.093, 0.7424], ["O", "1a", 0.904, 0.2843, 0.0067]], "relaxed_in": "r²SCAN+U", "starting_structure": "one between the relaxed Ti4O7 and V4O7, both begun in the structure of Ti4O7, which is a measured one from the Crystallography Open Database"}, "values": {"band_gap_eV": 1.6, "mixing_energy_meV_per_atom": -42.6, "interaction_parameter_eV_per_shared_site": -0.5, "formation_energy_eV_per_atom": -2.823, "net_spin_moment_μB_per_atom": 0.41, "mean_sizes_of_spin_moments_in_atomic_spheres_μB": {"Ti": 0.06, "V": 1.36}, "density_g_per_cm3": 4.51, "volume_Å3_per_atom": 10.41, "volume_above_vegards_law_percent": 0.2}, "ground_state": {"method": "r²SCAN+U", "program": "dft", "energy_above_hull_meV_per_atom": 16}, "notes_on_the_results": {"notes": ["Among measured and predicted phases the hull is of TiO2 (I4_1/amd), V3O5 (P-1) and V2O3 (C2/c), and lies 59 meV per atom below the end members in this structure, from which the mixing energy is taken.", "The cell's spins were started in the ferromagnetic order that was found for V4O7, with its ions' orbitals filled as in the end members. Another cell, which was started in Ti4O7's order, gave a mixing energy of −37.5 meV per atom, at x = 0.625. No other start was tried, so a lower state may exist, and a real alloy's spins may be disordered. The mixing energy is taken from each end member's own lowest state, which for Ti4O7 is antiferromagnetic.", "A U can give moments to a compound with one d electron that really has none, as it does the metal SrVO₃, and VO₂, whose ions really pair. An end member here has similarly small moments, so the alloy's values may share that doubt.", "The structure is the supercell's average, in Ti4O7's symmetry, and the atoms lie up to 0.13 Å from its sites. A learned potential took the relaxation's first steps, and DFT finished it."]}, "run_times": {"this_property": ["The learned potential PET-MAD, first guess at the structure, which DFT may not use (22 atoms): 12 s on 4 vCPUs (AMD EPYC).", "r²SCAN+U single point, 54 runs: from 8 s (22 atoms, 36 k-points, spin-polarised) to 2.7 min (88 atoms, 25 k-points, spin-polarised, light settings) on 16 vCPUs, summing to 48 min.", "r²SCAN+U search for the lowest filling of the orbitals, 2 runs (22 atoms, 12 k-points, spin-polarised, light settings): 52 s to 2.9 min each on 4 vCPUs (AMD EPYC).", "r²SCAN+U search for the lowest filling of the orbitals, 3 runs (44 atoms, 8 k-points, spin-polarised, light settings): 28 s to 2.4 min each on 16 vCPUs, summing to 3.4 min.", "r²SCAN+U relaxation, 7 runs: from 30 s (22 atoms, 80 k-points, spin-polarised, 2 steps) to 2.7 min (22 atoms, 175 k-points, spin-polarised, 12 steps) on 16 vCPUs, summing to 11 min.", "r²SCAN+U single point with band energies, 2 runs (44 atoms, 96 k-points, spin-polarised): 2.9 min (bands at 61 k-points) and 4.7 min (bands at 189 k-points) on 16 vCPUs (AMD EPYC).", "The learned potential PET-OMat, first guess at the structure, which DFT may not use (44 atoms): 14 s on 4 vCPUs (Intel Xeon).", "r²SCAN+U single point, 61 runs: from 11 s (44 atoms, 12 k-points, spin-polarised, light settings) to 4.3 min (88 atoms, 24 k-points, spin-polarised, light settings) on 16 vCPUs, summing to 86 min.", "r²SCAN+U relaxation, 15 runs (spin-polarised): from 2.4 min (44 atoms, 45 k-points, 6 steps) to 16 min (88 atoms, 24 k-points, 10 steps) on 16 vCPUs (Intel Xeon), summing to 91 min.", "r²SCAN+U single point with band energies, 4 runs (spin-polarised): from 83 s (22 atoms, 175 k-points, bands at 53 k-points) to 9.4 min (44 atoms, 96 k-points, bands at 52 k-points) on 16 vCPUs (Intel Xeon), summing to 19 min.", "The learned potential PET-OMat, relaxations of the shaken end members, with the choice of their supercell (44 atoms): 49 s on 4 vCPUs (AMD EPYC).", "icet and the learned potential PET-OMat, search for a special quasirandom structure, and its relaxation to start DFT from (44 atoms): 69 s on 4 vCPUs (AMD EPYC).", "r²SCAN+U relaxation, unconverged, 5 runs (44 atoms, 45 k-points, spin-polarised): from 2.7 min to 8.5 min (both of those: 6 steps) on 16 vCPUs, summing to 31 min.", "HSE06 single point with band energies (44 atoms, 18 k-points, bands at 4 k-points, spin-polarised): 2.1 min on 32 vCPUs (AMD EPYC).", "Together these used 81 vCPU-hours.", "Its runs, timed or not, include those on its pure end members."]}}